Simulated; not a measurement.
{"formula": "Cu2Co3O8", "space_group": "P-1", "property": "magnetic ground state among collinear orders", "method": {"name": "r²SCAN+U (U = 2.3 eV on Co)", "program": "dft", "known_error": "On oxides and halides with a U in our tests, it told rightly whether a magnet has a net moment or is an antiferromagnet in 158 of 184, missed measured ordered moments by 0.3 μB on average, and gave an order to 10 of 11 that really have none. Its competing phases and elements may have used any of our builds. Put on one zero, their energies agreed within 0.13 meV per atom in nine of ten, but about one magnetic run in fifty ended in another state."}, "notes": ["The moments are spins alone, and a site's is that within a sphere whose radius is about 0.4 of its atom's shortest bond.", "A label such as Co1 counts that element's sites, in the structure's order.", "r²SCAN binds monovalent Cu in oxides too weakly against divalent Cu and the metal, by about 0.1 eV for each Cu atom in our test against measurement. So it makes Cu₂O unstable against CuO and Cu, though the real one is stable.", "With a U, an order of the d orbitals can distort a crystal far more than it really does."], "caution": "Some of these results are doubtful; see the notes after them.", "structure": {"cell": {"a": 4.845, "b": 5.209, "c": 5.525, "alpha": 107.58, "beta": 90.19, "gamma": 116.66}, "sites": [["Cu", "2i", 0.2174, 0.4428, 0.6276], ["Co", "1a", 0, 0, 0], ["Co", "2i", 0.4742, 0.9672, 0.2456], ["O", "2i", 0.0493, 0.761, 0.1655], ["O", "2i", 0.0827, 0.7744, 0.6937], ["O", "2i", 0.4468, 0.2247, 0.0743], ["O", "2i", 0.4827, 0.2512, 0.553]], "relaxed_in": "r²SCAN+U (U = 2.3 eV on Co)", "starting_structure": "a calculated one from the Alexandria database"}, "values": {"magnetic_order": "antiferromagnetic", "kind_of_order_is_decided_in_this_method": true, "net_moment_μB_per_formula_unit": 0.0, "site_moments_μB": {"Cu": [0.9, -0.9], "Co1": [0.24, -0.24], "Co2": [0.09, -0.09], "O3": [0.1, -0.1], "O1": [0.43, -0.43]}, "list_of_orders": [{"order": "the ground state's order (spins opposed in all of the Cu–Cu pairs at 2.90 Å, all at 2.98 Å, all at 3.88 Å and none at 4.63 Å)", "energy_meV_per_magnetic_atom": -41}, {"order": "parallel spins", "energy_meV_per_magnetic_atom": 0}, {"order": "spins opposed in all of the Cu–Cu pairs at 2.90 Å, all at 2.98 Å, all at 3.88 Å and all at 4.63 Å, with much smaller moments on some of the O", "energy_meV_per_magnetic_atom": 29}, {"order": "spins opposed in none of the Cu–Cu pairs at 2.90 Å, none at 2.98 Å, none at 3.88 Å and all at 4.63 Å, with much smaller moments on some of the O", "energy_meV_per_magnetic_atom": 40}]}, "ground_state": {"method": "r²SCAN+U", "program": "dft", "energy_above_hull_meV_per_atom": 79}, "notes_on_the_results": {"notes": ["By their coarse meshes of k-points, the list's energies can be several meV off.", "The crystal's relaxation began in space group C2/m with 13 atoms in the primitive cell, and didn't keep that symmetry.", "One compound that might be among its lowest competing phases, Cu₅Co₁₉O₃₂ (structure by analogy, space group R3m, with 56 atoms in its primitive cell), went uncalculated, so the energy above the hull may be too low.", "Spins are opposed in all of the Cu–Cu pairs at 2.90 Å and in all at 2.98 Å. The spins form (001) layers 1.3 to 3.9 Å apart, two up and two down.", "This is the lowest state found from 50 collinear starts. The list's distances and energies, per Cu, are from rougher runs with fewer k-points, on one structure close to the final one. With the two compared states relaxed and with the full k-points, this state lies 37 meV per Cu below parallel spins. The list leaves out further states, from +43 up.", "Parallel spins gain 310 meV per Cu by a distortion that changes the crystal's symmetry, to which an opposed order led, and the comparison allows for that.", "The electrons with a U may settle in several states, and this is the lowest that a search found in this cell. The orbitals with a U have less symmetry than the starting structure, and the atoms were free to follow. A run that starts from free atoms' orbitals, with high parallel spins, ends instead in a metal. That lies 28 meV per atom above the lowest state that a search of the orbitals finds, with both on a starting guess that a learned potential had relaxed and DFT hadn't.", "The crystal has moments on Cu, which has no U, and in our tests on such compounds so narrow a gap in r²SCAN+U was typically a seventh of HSE06's."]}}